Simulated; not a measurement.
{"formula": "Ba4TeSeI2", "space_group": "P2/m", "property": "lattice thermal conductivity", "of": {"temperature_K": 300}, "method": {"name": "the phonons' Boltzmann equation with three-phonon, four-phonon and isotope scattering but none by electrons, and wave-like tunnelling between branches, on forces from r²SCAN+rVV10", "program": "The DFT code, phono3py 4.13 and FourPhonon 1.3, with our own scripts for the force constants", "known_error": "In our test on six metals, against the lattice's part in published calculations that have the electrons' scattering, three came within 15% and three were about 2 to 4 times too high, and four carbides and nitrides that we checked for their high values were 4 to 9 times too high."}, "notes": ["Te and Se are ordered here on sites with like surroundings, over which a real sample may mix them at random. The conductivity is the ordered model's. Scattering by disorder is left out, so the disordered alloy's may be several times lower, above all where it mixes unlike masses.", "The conductivity is a mean over directions, for the perfect lattice as it is at 0 K, whether or not that survives to this temperature.", "The force constants were fitted to the forces in 178 randomly displaced supercells, without the long-range forces of Born charges, which need a gap.", "The strongest bonds set the cubic forces' share, which says little of a loosely held atom.", "The carriers' medians are weighted by the heat that each mode carries, and that of the free path needn't be the product of the other two. These medians follow whichever modes still carry the heat, so more scattering can raise them.", "Branches are counted from the lowest at each wavevector.", "The phonons' mesh has 1,377 wavevectors, and a listed mode's share of the heat is that of all its equivalent wavevectors together. The modes nearest Γ also stand for the longer waves that the mesh misses, so their shares, and those of the lowest frequencies, depend on the mesh. The four-phonon rates are sampled at random, so the lifetime and share of a mode that is scattered mostly that way can be far off.", "Tunnelling between branches is in the conductivity, and is left out of the shares of the heat and of the medians.", "An element's sites are numbered in the order in which the structure lists them.", "The heat capacity and the diffusivity too are the vibrations' alone.", "The supercells' electrons are smeared by 0.2 eV, which weakens any anomaly that comes from the Fermi surface.", "Wavevectors q are in the reciprocal axes of the conventional cell.", "The values leave out spin–orbit coupling."], "caution": "Some of these results are doubtful; see the notes after them.", "values": {"conductivity_W_per_m_K": 5.8, "conductivity_by_axis_W_per_m_K": {"a": 5.9, "b": 6.2, "c": 5.3}, "isotopically_pure_conductivity_W_per_m_K": 5.8, "conductivity_in_100_nm_grains_W_per_m_K": 4.3, "conductivity_by_axis_within_one_100_nm_grain_W_per_m_K": {"a": 4.4, "b": 4.6, "c": 4.0}, "frequency_below_which_heat_is_carried_in_100_nm_grains_cm-1": {"50%": 49, "90%": 79}, "percent_of_heat_by_the_lowest_three_branches_in_100_nm_grains": 43, "lattice_thermal_diffusivity_mm2_per_s": 5.7, "isochoric_heat_capacity_MJ_per_m3_K": 1.01, "heat_carriers": {"median_free_path_nm": 27, "median_speed_km_per_s": 1.7, "median_lifetime_ps": 15, "percent_of_heat_capacity_that_carries_half_the_heat": 8.8}, "frequency_below_which_heat_is_carried_cm-1": {"50%": 45, "90%": 77}, "percent_of_heat_by_frequency_cm-1": {"0 to 10": 3, "10 to 20": 10, "20 to 30": 12, "30 to 40": 15, "40 to 50": 18, "50 to 60": 13, "60 to 70": 12, "70 to 80": 9, "80 to 90": 3, "90 to 100": 3, "over 100": 2}, "percent_of_heat_by_branch": {"1": 21, "2": 17, "3": 13, "4": 7, "5": 6, "6": 5, "7 to 24": 30}, "modes_that_carry_the_most_heat": [{"branch": 1, "at": "q = (0, 1/17, 0)", "equivalent_wavevectors": 2, "frequency_cm-1": 5, "speed_km_per_s": 1.3, "lifetime_ps": 950, "percent_of_heat": 0.9}, {"branch": 3, "at": "q = (1/9, 0, 0)", "equivalent_wavevectors": 2, "frequency_cm-1": 13, "speed_km_per_s": 2.8, "lifetime_ps": 120, "percent_of_heat": 0.6}, {"branch": 1, "at": "q = (0, 1/17, 1/9)", "equivalent_wavevectors": 4, "frequency_cm-1": 8, "speed_km_per_s": 1.3, "lifetime_ps": 280, "percent_of_heat": 0.5}, {"branch": 1, "at": "q = (1/9, 0, −1/9)", "equivalent_wavevectors": 2, "frequency_cm-1": 7, "speed_km_per_s": 1.2, "lifetime_ps": 500, "percent_of_heat": 0.5}, {"branch": 1, "at": "q = (1/9, 1/17, 0)", "equivalent_wavevectors": 4, "frequency_cm-1": 8, "speed_km_per_s": 1.3, "lifetime_ps": 270, "percent_of_heat": 0.5}, {"branch": 3, "at": "q = (0, 0, 1/9)", "equivalent_wavevectors": 2, "frequency_cm-1": 13, "speed_km_per_s": 2.7, "lifetime_ps": 95, "percent_of_heat": 0.5}, {"branch": 2, "at": "q = (1/9, 0, −1/9)", "equivalent_wavevectors": 2, "frequency_cm-1": 7, "speed_km_per_s": 1.2, "lifetime_ps": 390, "percent_of_heat": 0.4}, {"branch": 3, "at": "q = (1/9, 2/17, −1/9)", "equivalent_wavevectors": 4, "frequency_cm-1": 27, "speed_km_per_s": 2.7, "lifetime_ps": 53, "percent_of_heat": 0.3}], "heat_capacity_weighted_anharmonic_linewidth_percent_of_frequency": 1.2, "cubic_forces_at_classical_thermal_displacements_percent_of_harmonic": 22, "four_phonon_percent_of_heat_carrying_phonons_scattering": 17, "tunnelling_percent_of_conductivity": 3}, "structure": {"cell": {"a": 8.386, "b": 4.833, "c": 8.462, "beta": 109.23}, "sites": [["Ba", "2m", 0.2704, 0, 0.7788], ["Ba", "2n", 0.2543, 0.5, 0.2289], ["Te", "1a", 0, 0, 0], ["Se", "1e", 0.5, 0.5, 0], ["I", "1f", 0, 0.5, 0.5], ["I", "1g", 0.5, 0, 0.5]], "relaxed_in": "r²SCAN+rVV10", "starting_structure": "a calculated one from the Alexandria database"}, "ground_state": {"method": "r²SCAN+rVV10", "program": "dft", "energy_above_hull_meV_per_atom": 6, "magnetic_order": "none"}, "notes_on_the_results": {"notes": ["Its phonons live so long that scattering by electrons, which is left out, may well dominate. So the conductivity may be several times too high, and fall too fast with temperature.", "In r²SCAN+rVV10 the crystal has no gap, or one of under 0.1 eV. Heat that electrons carry, which is most of a good metal's, is left out, and so is their scattering of phonons. In our test, InAs, InSb and black phosphorus, whose calculated gaps are under 0.1 eV, came within 13% of their measured conductivities. Cu, TiC and θ-TaN came within 15% of the lattice's part in published calculations that have that scattering, but W was 4 times as high. Al was about 2 to 3.5 times as high as published even without it. TiN, HfN, TaC and NbC, which were checked for their high values, were 4 to 9 times as high as published lattice parts.", "The conductivity would be 26% higher without four-phonon scattering, and 4% lower in the relaxation-time approximation.", "Our own correction for the longest sound waves, which phono3py's mesh samples poorly, gives 3% of the conductivity.", "The grains' walls are taken to scatter every phonon. The conductivity in grains includes 0.20 W/(m K) of tunnelling, which was calculated again with the walls' scattering added to the modes' widths. The values by axis within one grain include tunnelling.", "Tunnelling isn't calculated again for the mean values without four-phonon scattering and with one isotope of each element, but is held at 0.19 W/(m K).", "By the fitted force constants, the lowest optical mode at Γ is 42 cm⁻¹, with 52% of its kinetic energy on Ba (30% on Ba1 and 22% on Ba2), 28% on I (15% on I1 and 13% on I2) and 13% on Te; and the lowest mode of the waves that double the cell, at q = (1/2, 0, 1/2), is 24 cm⁻¹, with 47% of its kinetic energy on Ba (37% on Ba2 and 10% on Ba1), 28% on I (28% on I2) and 25% on Te. Under 40 cm⁻¹ the fit can be off by tens of cm⁻¹, and can hide a weak instability. A mode can be low because its atoms are heavy, so these shares needn't show which atom is held most loosely.", "A separate calculation of its harmonic spectrum, by frozen waves, found no imaginary mode at its own wavevectors."]}, "run_times": {"this_property": ["Drawing of randomly displaced supercells: 1 s on 4 vCPUs (Intel Xeon).", "r²SCAN+rVV10 single point, 182 runs: from 16 s (24 atoms, 15 k-points) to 2.2 min (40 atoms, 32 k-points) on 16 vCPUs, summing to 2.0 h.", "phono3py and FourPhonon, phonon Boltzmann transport with three-phonon scattering and randomly sampled four-phonon processes, after a fit of force constants to given forces (8 atoms, 1,377 three-phonon q-points): 5.0 min on 16 vCPUs (Intel Xeon).", "Together these used 33 vCPU-hours."]}}